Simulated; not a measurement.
{"formula": "Rb3Li2PbCl9", "space_group": "P-3m1", "property": "orbital make-up of the electronic states", "method": {"name": "r²SCAN+rVV10, with Löwdin's projections of the states", "program": "our DFT code", "known_error": "In our tests on 61 crystals, our DFT code and VASP agreed within 0.05 eV on a centre and 1 point on a share nine times in ten, but another choice of orbitals often changes a share by 10 to 60% of itself, and typically moves a centre by 0.1 eV, or by 0.3 for an early metal's d and 0.7 for a metal's p."}, "notes": ["Our DFT code projects the states on free atoms' orbitals, made orthogonal by Löwdin's method, and our own script averages over energy, so counts and shares are approximate.", "A shell's centre is the mean energy of the middle 80% of its filled states, over all its element's atoms, and its marks are the means around their 10% and 90% points. Its count includes its share of the bonds, so a formally empty shell has one too.", "Energies are from the valence-band top, and states are counted down to −17 eV. A shell may have gaps between its marks, so its centre is a mean and needn't be a level. Weight in a distant band can pull a mark far out, and the centre too.", "The shares of the highest filled and the lowest empty state are means over any states that are degenerate with them. Those within 0.3 eV can differ, since a flatter band nearby can outweigh that state.", "The rest of the states lies in shells that aren't named, such as most elements' outer s, or in no orbital, as between the atoms. Most metals' empty p shells aren't projected on, so their neighbours' counts and shares take in part of that weight.", "These states are calculated without spin–orbit coupling, which would split Pb 6p and Rb 4p."], "caution": "The crystal's structure or ground state is in some doubt; see the notes after the results.", "structure": {"cell": {"a": 7.185, "c": 8.918}, "sites": [["Rb", "1a", 0, 0, 0], ["Rb", "2d", "1/3", "2/3", 0.3029], ["Li", "2d", "1/3", "2/3", 0.8927], ["Pb", "1b", 0, 0, 0.5], ["Cl", "3e", 0.5, 0, 0], ["Cl", "6i", 0.1665, 0.8335, 0.6634]], "relaxed_in": "r²SCAN+rVV10", "starting_structure": "a calculated one from the Alexandria database"}, "values": {"filled_shells": {"Rb 4p": {"electrons_per_atom": 6.0, "centre_eV": -8.94, "lower_mark_eV": -9.0, "upper_mark_eV": -8.8}, "Pb 6s": {"electrons_per_atom": 1.3, "centre_eV": -8.59, "lower_mark_eV": -15.2, "upper_mark_eV": -7.6}, "Pb 6p": {"electrons_per_atom": 1.7, "centre_eV": null, "lower_mark_eV": null, "upper_mark_eV": -3.3}, "Cl 3p": {"electrons_per_atom": 5.6, "centre_eV": -1.6, "lower_mark_eV": -3.2, "upper_mark_eV": -0.5}}, "shares_within_0.3_eV_of_the_valence_band_top_percent": {"Cl 3p": 99, "the rest": 1}, "shares_within_0.3_eV_of_the_conduction_band_bottom_percent": {"Cl 3p": 59, "Pb 6s": 33, "the rest": 8}, "shares_of_the_highest_filled_state_percent": {"Cl 3p": 100}, "shares_of_the_lowest_empty_state_percent": {"Cl 3p": 55, "Pb 6s": 35, "the rest": 11}}, "ground_state": {"method": "r²SCAN+rVV10", "program": "our DFT code", "energy_above_hull_meV_per_atom": 32, "magnetic_order": "none"}, "notes_on_the_results": {"notes": ["Part of Pb 6p lies far down, among the s bands, which pull its lower mark down to −14.5 eV, and can pull its centre too, which comes out at −7.12 eV, so neither is given as a value.", "The highest energy at which Rb 4p holds most of the states is −8.77 eV, and the next band begins 0.90 eV above that.", "The remaining notes are on the crystal's structure and ground state.", "At its size, the gap in r²SCAN+rVV10 is typically 20 to 40% too narrow, by our tests, and can be under half the real one."]}, "run_times": {"this_property": ["Our DFT code, r²SCAN+rVV10 single point with density of states (15 atoms, 100 k-points, 567-point k-mesh for the density of states): 28 s on 16 vCPUs (Intel Xeon)."]}}